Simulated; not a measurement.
{"fragment": "COOH", "formula": "CHO2", "face": "RuAl(110)", "about": "Part of a network of reactions for the thermal atomic layer deposition of RuAl on itself. The slab was cut from the crystal at rev-vdW-DF2's lattice (a = 2.993 Å), and is 6.3 Å thick, with its lowest 50% of atoms held and Al and Ru outermost. In rev-vdW-DF2 its surface energy is 42% above that of the lowest face that was tried, (100), at chemical potentials midway between those of the film's equilibria with its two neighbouring solids. In rev-vdW-DF2's tests of this slab with Cl, CO and an adatom, a finer k-mesh than the energies' moved an energy of adsorption by up to 0.007 eV (0.4%), a wider cell (where the site was the same) by 0.01 eV (0.6%), and more held layers by 0.05 eV (2.7%), where the percentages are of those energies' mean size. The clean slab has no moment in rev-vdW-DF2, but r²SCAN+rVV10 has a magnetic state that is 1 meV an atom lower, which isn't used.", "method": "Plane-wave PAW DFT. rev-vdW-DF2 made the structures and vibrations, from starts that learned potentials proposed, and r²SCAN+rVV10, optB88-vdW and RPBE are single points on those structures. optB88-vdW is close kin to rev-vdW-DF2, so their agreement shows little, and RPBE has no dispersion, so it binds large fragments too weakly. A star marks what is adsorbed. Each fragment is alone in its cell on a clean face, where a film that grows is crowded and rough. Energies are electronic, with no zero-point energy unless they say so. The slab is Al32Ru32, with its lowest 32 atoms held, in a cell of 1.01 nm² by 22.5 Å, with a dipole correction. Its k-mesh is 2×2 shifted for structures and 3×3 for energies, which are extrapolated from a Gaussian smearing of 0.2 eV. Each energy had a search for lower electronic states. rev-vdW-DF2's also tested for a magnet, and the other methods have spin only where it found one. Free molecules and solids were relaxed in rev-vdW-DF2 too, in cells and meshes of their own, and each method has one cutoff for them and the slab. Atoms count as bonded within 1.22 times the sum of their covalent radii plus 0.1 Å, and hollows of different stacking aren't told apart. Wavenumbers are with the slab held still, so by the reduced mass the stretch of a bond to one of its atoms is too low, by up to about half where that atom is much the lighter.", "search": "The learned potential PET-MAD relaxed 112 starts, which were made by docking it at random sites. It then tried 64 changes to the lowest. Another learned potential relaxed 144 more starts. DFT relaxed 4 of the proposed structures.", "known_errors": ["Against 9 binding energies of H, O and small molecules on Ru, Rh and Ir, derived from measurements, the mean absolute error was 0.33 eV (29% of the mean size) in rev-vdW-DF2, 0.49 (43%) in r²SCAN+rVV10, 0.33 (29%) in optB88-vdW and 0.29 (25%) in RPBE. In rev-vdW-DF2, all of them were too strong. RPBE's error is mostly that of NH₃ and two alkanes, which it binds too weakly or not at all. In rev-vdW-DF2, 7 differences between them of over 0.2 eV (0.61 on average) were 25% off, and 100% had the right sign. So rev-vdW-DF2 missed our pass mark (0.2 eV and 25%, with differences under 50% off and 85% right in sign). Trends between faces are barely tested. No measured case had a halogen, a precursor or a large ligand, or was on Mo or a compound.", "A random 75 early fragments were searched again, about three times as hard and from another seed. In rev-vdW-DF2 that found a state over 0.1 eV lower (3% of a mean formation energy) in 6 of them, by at most 0.8 eV. The larger ones among them had had about 50 to 65 starts on PET-MAD, where later ones have 112."], "first_starts_that_became_something_else_on_PET-MAD": {"CO* + OH*": 10, "CO2* + H*": 3}, "formation_energy_eV": {"reaction": "2 H2O(g) + CH4(g) → COOH* + 3.5 H2(g)", "rev-vdW-DF2": 0.96, "r²SCAN+rVV10": 1.1, "optB88-vdW": 0.91, "RPBE": 1.77, "range": "0.86 eV, 73% of their mean size (0.19 eV without RPBE)", "signs": "agree"}, "in_rev-vdW-DF2": {"bonded": "O to 1 Ru; C to 1 Ru", "bonds_to_the_slab_Å": {"O1–Ru(s)": [2.12], "C2–Ru(s)": [2.02]}, "own_bonds_Å": {"O1–C2": 1.27, "C2–O3": 1.35, "O3–H4": 0.98}, "bader_charge_e": -0.45, "bader_charges_e": {"O1": -1.1, "C2": 1.15, "O3": -1.07, "H4": 0.57}, "work_function_eV": {"clean": 4.91, "with_it": 5.13}, "d_band_centre_of_the_bonded_atoms_when_clean_eV": -0.83, "largest_move_of_a_slab_atom_Å": 0.14, "wavenumbers_cm-1": "61 110 171 248 337 468 588 696 1094 1207 1398 3550", "poses_and_their_eV_above_it_on_the_structures_mesh": [["O to 1 Ru; C to 1 Ru", 0.0], ["O to 1 Al and 1 Ru; C to 1 Al and 2 Ru", 0.0], ["O to 1 Al; C to 1 Al and 1 Ru", 0.06]], "structure_Å": "O1 0.00 0.00 2.06; C2 -0.73 -1.03 1.90; O3 -1.14 -1.60 3.06; H4 -1.69 -2.37 2.80; Ru(s) 0.46 0.66 0.10; Ru(s) -1.26 -1.78 0.11"}, "run_times": ["a search for a fragment's poses with the learned potential PET-MAD (68 atoms): 362 s on 16 vCPUs (AMD EPYC).", "relaxations with a learned potential, and not DFT (68 atoms): 25 s on one shared H100.", "rev-vdW-DF2 relaxation of a slab, 5 runs (64 to 68 atoms): 22 to 143 s each on 16 vCPUs (AMD EPYC, Intel Xeon).", "rev-vdW-DF2 single point on a slab, with a search for lower electronic states, 4 runs (64 to 68 atoms): 40 to 566 s each on 16 vCPUs (AMD EPYC, Intel Xeon).", "r²SCAN+rVV10 single point on a slab, with a search for lower electronic states, 2 runs (64 to 68 atoms): 60 to 114 s each on 16 vCPUs (AMD EPYC, Intel Xeon).", "optB88-vdW single point on a slab, with a search for lower electronic states, 2 runs (64 to 68 atoms): 41 to 61 s each on 16 vCPUs (Intel Xeon).", "RPBE single point on a slab, with a search for lower electronic states, 2 runs (64 to 68 atoms): 21 to 22 s each on 16 vCPUs (AMD EPYC, Intel Xeon).", "rev-vdW-DF2 force constants of an adsorbate by finite differences in the DFT code (68 atoms): 371 s on 16 vCPUs (Intel Xeon)."]}